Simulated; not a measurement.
{"formula": "Mg2InVN4", "space_group": "Pmn2_1", "property": "Pockels effect", "method": {"name": "r²SCAN perturbation theory for χ⁽²⁾, the Raman tensors, the Born charges and the vibrations at Γ, in a clamped cell at 0 K and at low optical frequency", "program": "The DFT code, with our own scripts for combining those by Veithen, Gonze and Ghosez's formula", "known_error": "In our tests on ten bulk crystals with gaps over 1.5 eV in r²SCAN, a main entry was typically 16% from the measured one and 0.6 to 1.3 times it, but three or four times off against films of AlN and GaN, and other entries were rougher."}, "notes": ["r is in Voigt's notation, with x, y and z along a, b and c. Symmetry gives the entries that aren't listed, and all change sign in the inverted crystal.", "Each largest value is over all polarisations of the light and directions of the field. The field's sense, which isn't given, is the one that makes r positive, and its parts' signs follow that.", "A field E changes the refractive index n by −n³rE/2.", "The remaining notes are on the crystal's structure and ground state.", "The gap in r²SCAN is typically 20 to 30% too narrow, by our tests."], "values": {"largest_r_pm_per_V": 1.41, "largest_n3r_pm_per_V": 21.7, "largest_n3r_over_the_permittivity_along_the_field_pm_per_V": 1.68, "of_the_largest_r": {"light_polarised": "at θ = 45° from z and φ = 0° from x", "field": "along a", "electrons_part_pm_per_V": 1.0, "ions_part_pm_per_V": 0.41, "clamped_permittivity_along_the_field": 12.9, "vibrations_that_give_most": [{"frequency_cm-1": 171, "part_pm_per_V": 0.35, "kinetic_energy": "44% on In, 30% on Mg and 20% on N"}, {"frequency_cm-1": 653, "part_pm_per_V": 0.24, "kinetic_energy": "70% on N and 30% on V"}, {"frequency_cm-1": 522, "part_pm_per_V": -0.15, "kinetic_energy": "79% on N and 20% on Mg"}]}, "r_pm_per_V": {"r51": -1.41, "r23": -1.12, "r13": -1.11, "r33": 1.1, "r42": -1.03}, "electrons_parts_pm_per_V": {"r51": -1.0, "r23": -1.21, "r13": -0.95, "r33": 1.44, "r42": -1.02}, "ions_parts_pm_per_V": {"r51": -0.41, "r23": 0.09, "r13": -0.16, "r33": -0.34, "r42": -0.01}, "refractive_indices_for_light_polarised": {"along a": 2.52, "along b": 2.247, "along c": 2.454}}, "structure": {"cell": {"a": 6.659, "b": 5.797, "c": 5.313}, "sites": [["Mg", "4b", 0.2481, 0.1677, 0], ["In", "2a", 0, 0.3444, 0.4987], ["V", "2a", 0, 0.6735, 0.9933], ["N", "2a", 0, 0.3722, 0.0898], ["N", "2a", 0, 0.6846, 0.6562], ["N", "4b", 0.2236, 0.8234, 0.1064]], "relaxed_in": "r²SCAN", "starting_structure": "a calculated one from the Alexandria database"}, "ground_state": {"method": "r²SCAN", "program": "dft", "energy_above_hull_meV_per_atom": 10, "magnetic_order": "none"}, "notes_on_the_results": {"notes": ["The electrons' response keeps r²SCAN's own gap, which is about 2.7 eV on its k-mesh, though a mesh can miss the band edges. The cell is clamped, as above its acoustic resonances, so the part that a piezoelectric strain adds is left out.", "The product n³r is largest for about the same light and field as r.", "The ratio of n³r to the clamped permittivity along the field is largest for about the same light and field as r."]}, "run_times": {"this_property": ["r²SCAN DFPT Raman tensors and χ⁽²⁾ with their ground state (16 atoms, 80 k-points, further k-points of its own for the field's response): 71 s on 16 vCPUs (AMD EPYC).", "r²SCAN DFPT Γ-point phonons, permittivity and Born charges with their ground state (16 atoms, 72 k-points, further k-points of its own for the field's response): 56 s on 16 vCPUs (Intel Xeon).", "Together these used 34 vCPU-minutes."]}}